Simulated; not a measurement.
{"formula": "NbF5", "space_group": "C2/m", "property": "relaxed structure and ground state", "method": {"name": "SCAN", "program": "VASP 6.6.1", "in_general": "The crystal is relaxed with density functional theory in VASP, a plane-wave PAW code, using SCAN, a meta-GGA functional, with spin. DFT starts from a learned potential's guess (PET-MAD or PET-OMat) where that lies near the starting structure, and from the starting structure too where the guess goes far. A few collinear magnetic orders are tried wherever a moment survives, and the relaxation keeps the starting symmetry unless such an order lowers it. All this is at 0 K, for perfectly ordered crystals, without zero-point energy, spin–orbit coupling, a Hubbard U or long-range dispersion forces. VASP gives the energies, forces and stresses, and our own optimiser moves the atoms and the cell, with the stress corrected for the finite cutoff."}, "values": {"volume_Å3_per_atom": 13.93, "density_g_per_cm3": 3.73, "formation_energy_eV_per_atom": -3.352, "band_gap_eV": 5.51, "least_direct_gap_eV": 5.54, "magnetic_order": "none"}, "structure": {"cell": {"a": 9.488, "b": 14.319, "c": 4.971, "beta": 98.13}, "sites": [["Nb", "4g", 0, 0.2038, 0], ["Nb", "4i", 0.262, 0, 0.7448], ["F", "4i", 0.1295, 0, 0.4335], ["F", "4i", 0.3444, 0, 0.1093], ["F", "8j", 0.1098, 0.1848, 0.3359], ["F", "8j", 0.1208, 0.2882, 0.8757], ["F", "8j", 0.1234, 0.0959, 0.8812], ["F", "8j", 0.1301, 0.403, 0.3519]], "relaxed_in": "SCAN", "starting_structure": "a calculated one from the Materials Project", "before_relaxation": {"space_group": "C2/m", "cell": {"a": 9.51, "b": 14.378, "c": 4.941, "beta": 98.57}, "sites": [["Nb", "4g", 0, 0.2051, 0], ["Nb", "4i", 0.2626, 0, 0.7419], ["F", "4i", 0.1276, 0, 0.4227], ["F", "4i", 0.3468, 0, 0.1153], ["F", "8j", 0.1129, 0.1861, 0.3434], ["F", "8j", 0.122, 0.2904, 0.873], ["F", "8j", 0.1235, 0.0963, 0.8799], ["F", "8j", 0.1273, 0.4021, 0.3538]]}}, "notes_on_the_results": {"notes": ["Relaxed NbF₅: space group C2/m, 24 atoms in the primitive cell, 13.93 Å³ per atom, 3.73 g/cm³", "Neighbours: Nb1 and Nb2 have 6 F at 1.83 to 2.08 Å [NbF₆ octahedron, uneven bonds, angles 83 to 99°]. F1, F2, F3, F4 and F6 have 1 Nb at 1.83 to 1.87 Å. F5 has 2 Nb at 2.07 and 2.08 Å (173° apart).", "The strongest bonds, judged by their lengths, form separate Nb₄F₂₀ groups, and the shortest contact between those is F–F at 2.63 Å.", "Formation energy: −3.352 eV per atom, from bcc Nb (space group Im-3m) and F₂ molecules.", "Magnetism: no moments survive from a start with parallel spins.", "Band gap (SCAN): 5.51 eV, indirect, from Γ to the zone-boundary point k = (0, 1, 0). The least direct gap is 5.54 eV, at a point near k = (0.2, 1, 0.3). Here k is in the reciprocal axes of the conventional cell."]}, "run_times": {"this_calculation": ["VASP, SCAN single point (24 atoms, 16 k-points, spin-polarised, light settings): 27 min on 4 vCPUs (AMD EPYC).", "The learned potential PET-OMat, finite-difference Hessian to precondition DFT's relaxation, 2 runs (24 atoms): 9 to 13 s each on 4 vCPUs.", "VASP, SCAN relaxation, 2 runs (24 atoms): 7.5 min (72 k-points, 3 steps) and 9.1 min (16 k-points, 8 steps) on 16 vCPUs (AMD EPYC).", "VASP, SCAN single point with band energies (24 atoms, 36 k-points, bands at 149 k-points): 28 min on 16 vCPUs (AMD EPYC).", "Together these used 14 vCPU-hours."]}}